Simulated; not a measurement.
{"formula": "Ni2Se3", "space_group": "R-3c", "property": "Bader charges", "method": {"name": "r²SCAN, with Bader's analysis of the density", "program": "our DFT code", "known_error": "In our tests on over 100 crystals, our DFT code's and VASP's mean charges of an element differed by 0.01 e in the median, and by about 0.3 e at most, in perchlorates, where our DFT code's match a calculation with all the electrons."}, "notes": ["A Bader charge is not an oxidation state: in a salt it's usually smaller, and in an alloy it also counts how the atoms share the space.", "Our own script averages the atoms' charges, and gives any maximum of the density on a bond between two like atoms of a non-metal or metalloid to those atoms.", "Electrons between the atoms, as in an electride, count as an atom's unless the density has a maximum there.", "The remaining notes are on the crystal's structure and ground state.", "Without a U, r²SCAN can turn an insulating sulfide or selenide with moments into a metal, as r²SCAN did GaV₄S₈ in our tests, though most such metals had no gap in HSE06 either."], "caution": "The crystal's structure or ground state is in some doubt; see the notes after the results.", "values": {"mean_charges_e": {"Ni": 0.5, "Se": -0.33}, "mean_basin_volumes_Å3": {"Ni": 10.8, "Se": 21.7}}, "structure": {"cell": {"a": 6.12, "c": 16.05}, "sites": [["Ni", "12c", 0, 0, 0.1529], ["Se", "18e", 0.3065, 0, 0.25]], "relaxed_in": "r²SCAN", "starting_structure": "a calculated one from the Open Quantum Materials Database"}, "ground_state": {"method": "r²SCAN", "program": "our DFT code", "energy_above_hull_meV_per_atom": 53, "magnetic_order": "antiferromagnetic", "kind_of_order_is_decided_in_this_method": false}, "notes_on_the_results": {"notes": ["The remaining notes are on the crystal's structure and ground state.", "Another structure of this formula, one from OQMD in space group P-31c, lies 20 meV per atom below the crystal.", "The magnetic order is undecided, since the lowest states are too close to rank with confidence. DFT often gives a metal weak moments that the real one lacks, so this one's may not be real.", "In its magnetic order, a distortion strains the crystal by up to 0.3%, which is averaged out in the structure that is given."]}, "run_times": {"this_property": ["Our DFT code, r²SCAN single point with Bader charges (20 atoms, 256 k-points, spin-polarised): 3.7 min on 16 vCPUs (Intel Xeon)."]}}